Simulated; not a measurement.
{"formula": "MnPt8", "space_group": "Immm", "property": "magnetic ground state among collinear orders", "method": {"name": "r²SCAN", "program": "dft", "known_error": "On metals of V to Ni other than oxides and halides in our tests, it told rightly whether a magnet has a net moment or is an antiferromagnet in 82 of 96, made strong magnets' net moments 14% too large on average, and gave moments to 13 of 22 that have no magnetic order. Its competing phases and elements may have used any of our builds. Put on one zero, their energies agreed within 0.13 meV per atom in nine of ten, but about one magnetic run in fifty ended in another state."}, "notes": ["The moments are spins alone, and a site's is that within a sphere whose radius is about 0.4 of its atom's shortest bond.", "The values with spin–orbit coupling rest on a further run, with no atom moved and the spins started along c. All the others leave it out.", "Plain r²SCAN's moments in the antiferromagnetic metals that we tested were about right where the measured ones are large, but 1 to 2 μB too high where those are about 2 μB or less. Plain r²SCAN also gives moments, small or large, to many metals that have no magnetic order."], "caution": "Some of these results are doubtful; see the notes after them.", "structure": {"cell": {"a": 2.773, "b": 8.355, "c": 11.779}, "sites": [["Mn", "2a", 0, 0, 0], ["Pt", "4g", 0, 0.3293, 0], ["Pt", "4i", 0, 0, 0.3327], ["Pt", "8l", 0, 0.3374, 0.3372]], "relaxed_in": "r²SCAN", "starting_structure": "a calculated one from the Alexandria database"}, "values": {"magnetic_order": "antiferromagnetic", "kind_of_order_is_decided_in_this_method": true, "net_moment_μB_per_formula_unit": 0.0, "site_moments_μB": {"Mn": [4.07, -4.07]}, "with_spin_orbit": {"sizes_of_spin_moments_μB": {"Mn": 4.04}}, "without_it_on_the_same_k_points": {"sizes_of_spin_moments_μB": {"Mn": 4.07}}, "list_of_orders_from_another_structure_or_filling": [{"order": "the ground state's order (spins opposed in all of the Mn–Mn pairs at 2.73 Å and half at 7.25 Å)", "energy_meV_per_magnetic_atom": -40}, {"order": "spins opposed in half of the Mn–Mn pairs at 2.73 Å and 3/4 at 7.25 Å", "energy_meV_per_magnetic_atom": -33}, {"order": "parallel spins", "energy_meV_per_magnetic_atom": 0}, {"order": "spins opposed in half of the Mn–Mn pairs at 2.73 Å and 1/4 at 7.25 Å", "energy_meV_per_magnetic_atom": 19.0}]}, "ground_state": {"method": "r²SCAN", "program": "dft", "energy_above_hull_meV_per_atom": 24}, "notes_on_the_results": {"notes": ["By their coarse meshes of k-points, the list's energies can be several meV off.", "The runs in the list of orders had another structure, spin state or filling of the orbitals than the ground state, so their energies don't measure the coupling of its spins.", "The crystal's relaxation began in space group I4/mmm with 9 atoms in the primitive cell, and didn't keep that symmetry.", "Another structure of this formula, one built by analogy with a form of VPt₈, in space group I4/mmm, lies 23 meV per atom below the crystal.", "Spins are opposed in all of the Mn–Mn pairs at 2.77 Å. The spins form alternating (1 0 −1) layers, 2.7 Å apart. In the usual tetragonal axes of the undistorted crystal, they are (101) layers.", "This is the lowest state found from six collinear starts. The list's distances and energies, per Mn, are from rougher runs with fewer k-points, on the structure to which parallel spins first relaxed. With the two compared states relaxed and with the full k-points, this state lies 23 meV per Mn below parallel spins. The list leaves out further states, from +37 up.", "Parallel spins gain 452 meV per Mn by a distortion that changes the crystal's symmetry, to which an opposed order led, and the comparison allows for that."]}}